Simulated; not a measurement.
{"film": "amorphous In–Ga–Zn oxide (In:Ga:Zn = 3:1:1)", "defect": "one added H", "method": "Plane-wave PAW DFT in VASP 6.6.1, with the potentials In_d, Ga_d_GW, Zn, O and H, at 450 eV, in a periodic amorphous cell of about 72 metal atoms, made self-consistent at the one k-point (¼, ¼, ¼). Each run begins with a rough one in PBEsol, which in a charged cell gives a BRMIX warning, as it starts from neutral atoms. Every run is a single point at a structure that r²SCAN relaxed in our DFT code, in a cell that a learned potential had quenched. A defect's structure is a minimum from a search about one site. It needn't be the lowest there, nor its charge the stable one. The cell has one defect for about 100 O, and a uniform background cancels any charge. Its O are matched to the perfect film's by the least movement, which also names any vacant site, and a distance from the defect is from the nearest of that site and its H. r²SCAN and LAK are meta-GGAs, and HSE06 is a screened hybrid. A shift is a core electron's binding energy, as XPS sees it, less its element's mean in the perfect cell. An initial-state shift has no hole, and is that of the depth of r²SCAN's 1s level, for the metals too. A shift with the hole comes from the cost in total energy of taking an electron from one atom's O 1s, In 3d, Ga 2p or Zn 2p shell and out of the cell, while the valence electrons relax, without spin, and the atoms and the other core electrons are held. That cost less the 1s level's depth is set against its mean over eight O, or two atoms of that metal, drawn at random from the perfect cell, and the difference is added to the initial-state shift. A defect's cell is aligned with the perfect one on the levels of the half of the atoms that lie furthest from the defect. The atoms described are any hydroxyl's O, the nearest metal to any H on metal and, where electrons are trapped, the nearby metal or pair of metals whose spheres gain most s electrons in r²SCAN. Beside an H, those must also match the metals that hold the electrons in our DFT code. If that leaves no O or no metal, the most changed one is added, which is that within 4 Å whose 1s level the defect moves most, up or down. In, Ga and Zn count as bonded to O within 2.65, 2.35 and 2.5 Å, and to H within 2.45, 2.2 and 2.25, and H to O within 1.3.", "film's_making": "The film is modelled by 8 cubic, periodic and stoichiometric cells of 168 atoms, with no surface and no hydrogen of their own. A learned potential cooled each from a melt, at 10 K/ps from 1,900 to 700 K, at no pressure. r²SCAN relaxed the cells to zero pressure, though a cube keeps a shear stress of about 1 GPa, and aged them: it put a vacancy (neutral, and +2) or a proton at each O, or a hydride beside each metal atom, relaxed, undid that and relaxed again, and kept any form that was over 0.04 eV lower with no O–O or metal–metal bond. A wider search can still find lower ones. A sputtered or ALD film isn't made so, and its structure may differ.", "known_errors": "An initial-state shift can have the wrong sign beside a defect: in our first 450 or so defects, r²SCAN's hole added 0.4 to 1.0 eV at a hydroxyl, and took 0.3 to 1.0 eV from a metal with trapped electrons, 0.2 ± 0.1 from a hydride's metal and 0.1 ± 0.2 from an O beside a vacancy. Beside a charged defect that was alone, with no free carriers, the shifts would be roughly 0.2 eV higher for each positive charge and lower for each negative one, which can be 100% of them, and that isn't added. The few drawn atoms leave the zero of the shifts with a hole unsure by about 0.04 eV, or 8% of a shift of 0.5 eV. In five defects' cells, a cutoff of 600 eV or four k-points moved r²SCAN's shifts by at most 0.01 eV, or 2% of their mean size. Between gases, such shifts were within about 5% of those of PySCF with all electrons, though each metal had only two or three gases. No larger cell was tried, and no second code has repeated a film.", "lab_check": "Against hydroxyls' measured O 1s shifts in eight crystalline hydroxides and oxyhydroxides, r²SCAN's were 14% (0.16 eV) off on average, mostly too small, which passes our bar of 25%. LAK's and HSE06's were 12% off. In amorphous InGaZnO₄, ZnGa₂O₄ and ZnAl₂O₄, seven separations of O 1s from a metal's line, less the same in that metal's own oxide, were 92% (0.23 eV) off in r²SCAN, which misses that bar, though the sources themselves scatter by 0.1 to 0.3 eV. The shifts of metal–metal bonds in GaSe and InSe had the right sign and were 33% too small, but are too few for a test. No shift at a vacancy or a hydride was checked.", "series": "XPS shifts: added H atoms in amorphous In–Ga–Zn oxide (In:Ga:Zn = 3:1:1)", "cell": {"name": "cell 1, site 112", "atoms_with_no_defect": "In42 Ga14 Zn14 O98", "side_Å": 13.01, "film's_density_g/cm³": 6.27}, "charge": "−1", "hydrogen_is": "a hydroxyl", "atoms_within_4_Å_of_the_defect_or_described_below,_by_their_numbers_in_this_cell,_xyz_in_Å": "H 168: 0.00 0.00 0.00; O 130: -0.72 0.67 0.05; O 82: 0.69 -0.84 -1.35; In 30: -0.89 0.30 -2.17; In 12: -0.90 1.21 2.04; O 152: 2.65 0.06 0.23; O 101: 0.81 1.99 -1.96; O 112: 0.64 2.51 1.38; In 9: 2.31 0.45 -1.77; Ga 52: 0.17 2.92 -0.37; O 78: -2.62 -0.97 -1.09; O 151: 0.45 -0.47 2.93; O 122: -0.55 -2.76 1.06; O 153: -2.18 -0.50 2.35; Ga 48: -0.82 -1.83 2.58; In 37: 2.47 -0.83 2.15; In 40: -2.09 -2.87 -0.41; In 18: 0.94 -2.33 -2.69; O 163: -2.59 1.56 -2.30; O 105: -3.45 1.65 0.81; In 24: -2.51 2.96 -0.62; O 89: -0.65 -1.24 -3.71; In 26: 1.04 -3.84 0.15; O 114: 2.53 -2.79 1.33", "about_this_form": ["Its H is bonded as at charge +1, and metals nearby trap the two further electrons. Except in Ga-rich films with no In, such forms nearly always lie over their site's form at +1 in HSE06, even with the Fermi level at the conduction edge."], "atoms": [{"line": "O 1s of atom 130", "is": "a hydroxyl's O", "neighbours_(and_how_many_O_each_metal_has)": "In at 2.07 Å (5 O), In at 2.26 Å (7 O); H at 0.983 Å", "from_the_defect_Å": 0.98, "in_the_perfect_film": "Ga at 1.89 Å (4 O), In at 2.10 Å (5 O), In at 2.18 Å (5 O), In at 2.44 Å (7 O)", "moved_from_there_Å": 1.39, "initial-state_shift_in_r²SCAN_eV": -0.1, "of_which_the_change_from_the_perfect_film_eV": -0.53, "shift_with_the_hole_eV": {"r²SCAN": 0.5, "LAK": 0.58, "HSE06": 0.48}}, {"line": "In 3d of atom 24", "is": "a metal with a share of the trapped electrons", "neighbours": "O at 2.08, 2.16 and 2.18 Å; nearest metal Ga at 2.69 Å", "from_the_defect_Å": 3.93, "in_the_perfect_film": "O at 2.02, 2.04, 2.10, 2.14 and 2.55 Å; nearest metal In at 3.24 Å", "moved_from_there_Å": 0.58, "s_electrons_gained_in_r²SCAN": 0.14, "initial-state_shift_in_r²SCAN_eV": 0.02, "of_which_the_change_from_the_perfect_film_eV": -0.15, "shift_with_the_hole_eV": {"r²SCAN": -0.5, "LAK": -0.53, "HSE06": -0.53}}, {"line": "Ga 2p of atom 52", "is": "a metal with a share of the trapped electrons", "neighbours": "O at 1.86, 1.93 and 1.95 Å; nearest metal In at 2.69 Å", "from_the_defect_Å": 2.95, "in_the_perfect_film": "O at 1.83, 1.84, 1.88 and 1.89 Å; nearest metal In at 3.08 Å", "moved_from_there_Å": 0.38, "s_electrons_gained_in_r²SCAN": 0.05, "initial-state_shift_in_r²SCAN_eV": 0.25, "of_which_the_change_from_the_perfect_film_eV": -0.07, "shift_with_the_hole_eV": {"r²SCAN": -0.22, "LAK": -0.28, "HSE06": -0.22}}], "other_atoms_within_4_Å": {"columns": "the atom (and its neighbours), its distance from the defect in Å, its initial-state shift in r²SCAN, and the change in that from the perfect film, in eV", "rows": ["O 82 (In3) 1.73 -0.64 -0.11", "In 30 (7 O) 2.36 0.12 -0.24", "In 12 (5 O) 2.54 0.16 -0.30", "O 152 (In3Zn) 2.66 -0.45 -0.03", "O 101 (In3Ga) 2.91 0.42 -0.14", "O 112 (In2Ga) 2.94 -0.44 -0.29", "In 9 (5 O) 2.95 -0.13 0.05", "O 78 (In4) 3.00 -0.06 -0.24", "O 151 (In3Ga) 3.00 0.93 0.06", "O 122 (In2Ga) 3.01 0.09 0.05", "O 153 (In3Ga) 3.24 0.05 -0.07", "Ga 48 (4 O) 3.27 0.41 0.08", "In 37 (6 O) 3.38 -0.06 0.02", "In 40 (5 O) 3.57 -0.10 -0.07", "In 18 (6 O) 3.68 -0.59 -0.05", "O 163 (In4) 3.80 0.10 -0.15", "O 105 (In3) 3.91 -0.21 0.06", "O 89 (In2GaZn) 3.96 -0.43 -0.01", "In 26 (5 O) 3.98 0.11 0.01", "O 114 (In2GaZn) 4.00 0.22 0.04"]}, "initial-state_shifts_in_r²SCAN_of_the_cell's_97_O_other_than_a_hydroxyl's": {"mean_change_from_the_perfect_film_of_the_12_within_4_Å_eV": -0.07, "greatest_eV": {"here": 0.93, "at_the_same_sites_in_the_perfect_film": 0.86}, "number_over_+0.8_eV": {"here": 2, "at_the_same_sites_in_the_perfect_film": 3}}, "rough_addition_to_the_shifts_beside_the_defect_if_it_were_alone,_with_no_background_or_free_carriers,_as_a_point_charge_in_the_film's_calculated_static_permittivity_eV": -0.19, "mean_seconds_for_one_hole_on_16_vCPUs,_with_the_last_two_starting_from_r²SCAN's_orbitals": {"the start in PBEsol": 301, "r²SCAN": 488, "LAK": 586, "HSE06": 2944}, "run_times": ["r²SCAN ground state, with core levels and field gradients, in VASP, 2 runs (168 to 169 atoms): 529 to 697 s each on 16 vCPUs (AMD EPYC, Intel Xeon).", "single points with a core hole in r²SCAN, then LAK, then HSE06, in VASP, 3 runs (169 atoms): 3,145 to 5,611 s each on 16 vCPUs (AMD EPYC, Intel Xeon).", "LAK ground state, with core levels and field gradients, in VASP (169 atoms): 912 s on 16 vCPUs (AMD EPYC).", "HSE06 ground state, with core levels and field gradients, in VASP (169 atoms): 2,647 s on 16 vCPUs (Intel Xeon)."]}